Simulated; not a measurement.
{"formula": "BaIr2Si2", "space_group": "Fddd", "property": "optical response and colour of a metal", "method": {"name": "r²SCAN", "program": "dft", "known_error": "In our tests on 21 metals, its reflectance near 633 nm missed the measured one by 4 percentage points in the median, but by 19 to 28 in copper, TiN and AuAl₂, and in an earlier test by 38 in VN."}, "notes": ["The spectrum is that of independent particles, without local fields or spin–orbit coupling. The free electrons' damping isn't calculated, but taken as 0.1 eV. The transitions between bands are smeared by 0.1 eV, and their lifetimes, which would smooth peaks and dips, are left out.", "A reflectance is a flat surface's at normal incidence, and the colour is that of its mirror reflection in daylight. They and ε are means over polarisations. The film is free-standing and has that mean ε, and the sunlight is AM1.5G. The sphere is far smaller than the wavelength, and a value for a range is a mean over photon energy. The dip is the lowest clear local minimum from 390 to 750 nm, and its place is only rough.", "The lowest plasmon is taken as the first energy at which ε₁ rises through zero with an ε₂ under 2, or under 5 if that zero is sharp. The strongest peak of energy loss can lie far higher. Over 8 eV ε₁ often grazes zero, so the plasmon can be many eV wide, and another zero could have counted. Its energy hasn't been tested against measurement."], "caution": "The crystal's structure or ground state is in some doubt; see the notes after the results.", "values": {"unscreened_plasma_energy_of_free_electrons_eV": 2.8, "least_unscreened_plasma_energy_over_polarisations_eV": 2.73, "polarisation_of_plasmon_and_onset": "none, as they are those of the mean ε", "lowest_plasmon_eV": 12.83, "interband_onset_eV": null, "reflectance_percent": {"450 nm": 36, "550 nm": 37, "633 nm": 31, "650 nm": 31}, "permittivity_at_633_nm": {"ε1": 4.9, "ε2": 7.4}, "dip_in_reflectance": {"wavelength_nm": 640, "reflectance_percent": 31}, "interband_ε2": {"0.5 eV": 49, "0.75 eV": 36, "1 eV": 19, "1.25 eV": 15, "1.5 eV": 12, "2 eV": 7.6, "3 eV": 9.3, "5 eV": 7.0}, "colour_CIELAB": {"L*": 67, "a*": -7, "b*": -1, "C*": 7}, "sunlight_absorbed_by_an_opaque_piece_percent": 54, "daylight_through_a_10_nm_film_percent": 39, "width_of_hyperbolic_range_eV": 0.0, "absorption_of_a_small_sphere_in_water_um2_per_um3": {"400 to 700 nm": 16, "700 to 1350 nm": 11}, "mean_interband_ε2_from_800_to_2500_nm": 25}, "structure": {"origin_choice": 2, "cell": {"a": 6.484, "b": 10.425, "c": 12.121}, "sites": [["Ba", "8a", 0.125, 0.125, 0.125], ["Ir", "16g", 0.125, 0.125, 0.5022], ["Si", "16f", 0.125, 0.4461, 0.125]], "relaxed_in": "r²SCAN", "starting_structure": "a calculated one from the Alexandria database"}, "ground_state": {"method": "r²SCAN", "program": "dft", "energy_above_hull_meV_per_atom": 69, "magnetic_order": "none", "kind_of_order_is_decided_in_this_method": false}, "notes_on_the_results": {"notes": ["The free electrons' plasma energy is 2.80 eV (2.9 along a, 2.8 along b and 2.7 along c). The mean ε₁ first rises through zero at 1.63 eV, but with an ε₂ of 9.8 that is too damped to count as a plasmon. The lowest zero that is sharp, or has little loss, is the plasmon at 12.83 eV.", "Up to 8 eV, the mean ε₂ of the transitions between bands has a local peak of 12 at 2.4 eV. It is already over 1 at 0.3 eV, the lowest energy that is looked at, so no onset is given. A clear window, in which it stays under 1 just above the plasmon, is looked for only where the plasmon lies under 5 eV.", "At 633 nm, depending on the polarisation, it reflects 30% along a, 28% along b and 34% along c, a contrast of 7 points by the unrounded values.", "Between 0.5 and 5 eV, a small sphere of it in water absorbs with its most prominent peak at 1.65 eV, where its cross-section for each volume is 16 μm² per μm³ and ε is −0.16 + 7.9i for the polarisation that absorbs most. By 5 eV that cross-section has risen further, to 45. The sphere's plasmon needs ε₁ near −3.5 and a small ε₂.", "From 6.77 eV to 7.54 eV, ε₁ is negative for one polarisation and positive for another, and that is the widest of several such stretches. But to count as hyperbolic it has to be larger in size than ε₂ in both, and no such range is 0.05 eV wide. Within that stretch it comes nearest at 7.44 eV, where ε is −0.19 + 5.5i along a, 0.49 + 5.2i along b and 0.71 + 6.3i along c.", "The remaining notes are on the crystal's structure and ground state.", "The crystal lies 69 meV per atom above another structure of this formula, one from the Materials Project in space group P2_1/c."]}, "run_times": {"this_property": ["r²SCAN single point with independent-particle optics (10 atoms, 7×7×7 k-mesh, 142 bands, k·p interpolation between the k-points): 4.5 min on 4 vCPUs (Intel Xeon)."]}}